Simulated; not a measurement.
{"material": "Mo(110) on Li₂O(111) (antifluorite structure)", "family": "metal films on oxides and halides", "design": {"metal": "Mo(110)", "substrate": "Li2O(111)"}, "interface": "Mo(110) on Li₂O(111) (antifluorite structure)", "metal_structure": "bcc", "model": "A clean film on a clean face, at 0 K. It is strained to a common cell with at least six of its atoms to a layer, and never to a smaller one or a multiple of that, even where the two lattices match, so it usually meets the face at many different sites. The work of adhesion is the work to part them, or twice the metal's surface energy if that is less. The contact angle follows from it by the Young–Dupré equation.", "method": "r²SCAN+rVV10 with PAW at 450 eV, in the DFT code. The learned potential PET-MAD searched for the face's reconstruction and the film's placing, and DFT relaxed the lowest that it found, with the ceramic's lower half held and the film's outer layers rigid. There is no dipole correction. Each material's crystal and surface energy, and an insulator's band edges, were calculated once beforehand, and aren't among this design's timed runs.", "check_against_measurements": {"summary": "The work of adhesion was compared with published wetting, mostly read at second hand (Harding 1970, Ogino 1973, Li 1992, Gladkikh 2015, and others). Nearly all is of liquid drops, whose works were divided by 0.78, the median ratio of the liquids' measured tensions to the calculated surface energies. On 46 pairs, changes were 0.73 J/m² off, against 0.84 for predicting none, but changes of substrate alone were no better than predicting none, and Fe, Co and Ni on silica came out about 1 J/m² too low. So the least change is supported only for a change of metal. A single contact angle, fitted to all pairs, does better, at 0.60. Pairs that reacted in the laboratory were left out, though some are allowed here, such as Ti on MgO. The angle was not scored, and the height and the barrier are unchecked. Three pairs that were found later, on Y₂O₃ and BaTiO₃, were missed by 0.4 to 0.6 J/m², and leave those figures nearly as they are. Only 16 of the listed crystals were compared, so the rest are unchecked, as are films of Sb, Bi and compounds.", "properties": {"work of adhesion": {"bar": "missed, with an error in a change of 0.73 J/m² where at most 0.45 was allowed, and 73% of signs right where 80% were needed", "least_change_taken_as_resolved": "0.8 J/m²"}}, "failed": {"a work of adhesion's change between two substrates": "an error in a change of 0.68 J/m², against a bar of 0.45 and 0.60 for predicting no change"}}, "known_limit": "The work to part is the strained film's, while the metal's surface energy is the unstrained one. The contact angle, the cap on the work of adhesion and any interface energy therefore mix the two, and may be biased where the strain changes the film's area by over 5%, as it does in this cell. The size of that bias wasn't calculated.", "work_of_adhesion_J_per_m2": 0.61, "work_to_part_J_per_m2": 0.61, "work_to_part_before_sides_relax_J_per_m2": 0.67, "work_to_part_by_PET_MAD_J_per_m2": 0.31, "given_back_as_sides_relax_J_per_m2": {"film": 0.03, "ceramic": 0.02}, "contact_angle_degrees": 145, "metal_surface_energy_J_per_m2": 3.37, "ceramic_surface_energy_mean_of_both_faces_J_per_m2": 0.76, "first_layer_above_highest_ceramic_atom_angstrom": 2.57, "first_layer_to_nearest_ceramic_atom": {"Mo–Li": {"least_angstrom": 2.82, "mean_angstrom": 2.91, "film_atoms": 6, "film_atoms_near_the_least": 6, "near_means_within_angstrom": 0.35}, "Mo–O": {"least_angstrom": 3.12, "mean_angstrom": 3.48, "film_atoms": 6, "film_atoms_near_the_least": 2, "near_means_within_angstrom": 0.35}}, "in_the_top_angstrom_of_a_cell_of_the_bare_face": "1 Li and 1 O", "area_angstrom2": 45.1, "film_principal_strains": [0.0473, 0.0262], "angle_as_laid_between_film_shortest_in_plane_bond_and_face_shortest_repeat_degrees": 19.1, "k_mesh": [5, 3, 1], "electron_barrier_with_HSE06_edges_eV": 4.49, "ceramic_HSE06_gap_on_its_mesh_eV": 6.67, "barrier_range_over_the_middle_atoms_eV": 0.33, "barrier_definition": "The bulk's HSE06 conduction edge, lined up on the electrostatic potential at the slab's middle atoms, less the slab's r²SCAN+rVV10 Fermi level. The range is the span of those atoms' line-ups. That span is between single sites of a thin, relaxed slab, and isn't the mean's error. In 173 test designs the innermost atoms alone moved the mean by at most about 0.25 eV.", "bulk_HSE06_and_r2SCAN_edges_seconds_on_16_CPUs": 6, "structure_relaxed_by_PET_MAD": {"cell_angstrom": [[4.839, 2.794, 0.0], [-6.451, 5.587, 0.0], [0.0, 0.0, 29.271]], "elements": ["Li", "Li", "Li", "Li", "Li", "O", "O", "O", "O", "O", "Li", "Li", "Li", "Li", "Li", "Li", "Li", "Li", "Li", "Li", "O", "O", "O", "O", "O", "Li", "Li", "Li", "Li", "Li", "Li", "Li", "Li", "Li", "Li", "O", "O", "O", "O", "O", "Li", "Li", "Li", "Li", "Li", "Li", "Li", "Li", "Li", "Li", "O", "O", "O", "O", "O", "Li", "Li", "Li", "Li", "Li", "Mo", "Mo", "Mo", "Mo", "Mo", "Mo", "Mo", "Mo", "Mo", "Mo", "Mo", "Mo", "Mo", "Mo", "Mo", "Mo", "Mo", "Mo", "Mo", "Mo", "Mo", "Mo", "Mo", "Mo"], "positions_angstrom": [[-4.844, 4.652, 5.5], [1.608, 4.652, 5.5], [-1.618, 4.652, 5.5], [-3.231, 7.446, 5.5], [-0.005, 1.859, 5.5], [-1.616, 6.515, 6.133], [-0.004, 3.721, 6.133], [-3.229, 3.721, 6.133], [-4.842, 6.515, 6.133], [3.222, 3.721, 6.133], [-3.23, 5.585, 6.797], [-1.618, 2.791, 6.797], [-0.005, 5.585, 6.797], [4.834, 2.791, 6.797], [1.608, 2.791, 6.797], [-1.613, 6.516, 8.118], [-0.0, 3.723, 8.118], [-3.226, 3.723, 8.118], [-4.839, 6.516, 8.118], [3.226, 3.723, 8.118], [-3.224, 5.588, 8.782], [-1.611, 2.794, 8.782], [0.002, 5.588, 8.782], [-6.45, 5.588, 8.782], [1.615, 2.794, 8.782], [-4.839, 4.656, 9.442], [1.613, 4.656, 9.442], [-1.613, 4.656, 9.442], [3.226, 1.862, 9.442], [0.0, 1.862, 9.442], [-3.229, 5.585, 10.749], [-1.608, 2.794, 10.757], [0.001, 5.584, 10.755], [-0.002, -0.002, 10.752], [1.612, 2.798, 10.755], [-4.839, 4.654, 11.414], [1.607, 4.653, 11.44], [-1.604, 4.647, 11.439], [-3.223, 7.448, 11.413], [0.002, 1.876, 11.436], [-1.622, 6.504, 12.06], [-0.001, 3.725, 12.085], [-3.219, 3.724, 12.068], [1.608, 0.936, 12.059], [3.233, 3.733, 12.074], [-4.841, 4.638, 13.364], [1.622, 4.678, 13.426], [-1.634, 4.674, 13.448], [3.213, 1.861, 13.381], [0.023, 1.836, 13.442], [-1.625, 6.491, 14.041], [0.015, 3.74, 14.216], [-3.239, 3.727, 14.041], [1.61, 0.939, 14.024], [3.247, 3.73, 14.027], [-3.3, 5.601, 14.709], [-1.583, 2.788, 14.715], [0.004, 5.622, 14.761], [0.009, -0.09, 14.693], [1.654, 2.839, 14.74], [-4.053, 10.861, 17.326], [-1.774, 9.112, 17.329], [-6.066, 12.692, 17.298], [-1.552, 12.282, 17.111], [0.574, 10.31, 17.319], [-3.57, 14.174, 17.275], [-3.782, 12.52, 19.333], [-1.678, 10.671, 19.325], [0.506, 8.778, 19.342], [-6.239, 11.12, 19.364], [-4.128, 9.245, 19.325], [-1.922, 7.408, 19.337], [-3.95, 10.884, 21.548], [-1.799, 9.022, 21.548], [-6.1, 12.746, 21.548], [-1.53, 12.281, 21.548], [0.62, 10.418, 21.548], [-3.681, 14.143, 21.548], [-3.815, 12.514, 23.771], [-1.665, 10.651, 23.771], [0.486, 8.789, 23.771], [-6.234, 11.117, 23.771], [-4.084, 9.254, 23.771], [-1.934, 7.392, 23.771]]}, "structure_relaxed_by_DFT": {"cell_angstrom": [[4.839, 2.794, 0.0], [-6.451, 5.587, 0.0], [0.0, 0.0, 29.271]], "elements": ["Li", "Li", "Li", "Li", "Li", "O", "O", "O", "O", "O", "Li", "Li", "Li", "Li", "Li", "Li", "Li", "Li", "Li", "Li", "O", "O", "O", "O", "O", "Li", "Li", "Li", "Li", "Li", "Li", "Li", "Li", "Li", "Li", "O", "O", "O", "O", "O", "Li", "Li", "Li", "Li", "Li", "Li", "Li", "Li", "Li", "Li", "O", "O", "O", "O", "O", "Li", "Li", "Li", "Li", "Li", "Mo", "Mo", "Mo", "Mo", "Mo", "Mo", "Mo", "Mo", "Mo", "Mo", "Mo", "Mo", "Mo", "Mo", "Mo", "Mo", "Mo", "Mo", "Mo", "Mo", "Mo", "Mo", "Mo", "Mo"], "positions_angstrom": [[-4.844, 4.652, 5.5], [1.608, 4.652, 5.5], [-1.618, 4.652, 5.5], [-3.231, 7.446, 5.5], [-0.005, 1.859, 5.5], [-1.616, 6.515, 6.133], [-0.004, 3.721, 6.133], [-3.229, 3.721, 6.133], [-4.842, 6.515, 6.133], [3.222, 3.721, 6.133], [-3.23, 5.585, 6.797], [-1.618, 2.791, 6.797], [-0.005, 5.585, 6.797], [4.834, 2.791, 6.797], [1.608, 2.791, 6.797], [-1.613, 6.516, 8.118], [-0.0, 3.723, 8.118], [-3.226, 3.723, 8.118], [-4.839, 6.516, 8.118], [3.226, 3.723, 8.118], [-3.224, 5.588, 8.782], [-1.611, 2.794, 8.782], [0.002, 5.588, 8.782], [-6.45, 5.588, 8.782], [1.615, 2.794, 8.782], [-4.839, 4.656, 9.442], [1.613, 4.656, 9.442], [-1.613, 4.656, 9.442], [3.226, 1.862, 9.442], [0.0, 1.862, 9.442], [-3.225, 5.583, 10.75], [-1.608, 2.792, 10.753], [0.004, 5.585, 10.753], [-0.0, -0.005, 10.752], [1.616, 2.794, 10.753], [-4.839, 4.648, 11.415], [1.612, 4.653, 11.426], [-1.606, 4.648, 11.43], [-3.221, 7.444, 11.412], [0.004, 1.869, 11.421], [-1.617, 6.502, 12.064], [0.004, 3.726, 12.07], [-3.214, 3.722, 12.065], [1.613, 0.927, 12.053], [3.233, 3.727, 12.064], [-4.832, 4.628, 13.375], [1.622, 4.673, 13.415], [-1.614, 4.661, 13.44], [3.214, 1.857, 13.383], [0.024, 1.84, 13.412], [-1.624, 6.486, 14.058], [0.018, 3.739, 14.142], [-3.232, 3.718, 14.045], [1.611, 0.93, 14.013], [3.252, 3.72, 14.017], [-3.279, 5.593, 14.686], [-1.556, 2.788, 14.688], [0.013, 5.592, 14.759], [0.013, -0.075, 14.661], [1.628, 2.833, 14.696], [-4.021, 10.89, 17.363], [-1.82, 9.076, 17.366], [-6.089, 12.778, 17.333], [-1.551, 12.269, 17.257], [0.606, 10.38, 17.356], [-3.636, 14.206, 17.314], [-3.812, 12.536, 19.363], [-1.685, 10.676, 19.363], [0.486, 8.796, 19.367], [-6.254, 11.13, 19.373], [-4.118, 9.267, 19.368], [-1.931, 7.415, 19.369], [-3.96, 10.899, 21.54], [-1.809, 9.037, 21.54], [-6.11, 12.762, 21.54], [-1.54, 12.296, 21.54], [0.61, 10.434, 21.54], [-3.691, 14.159, 21.54], [-3.825, 12.529, 23.762], [-1.675, 10.667, 23.762], [0.476, 8.804, 23.762], [-6.245, 11.132, 23.762], [-4.094, 9.27, 23.762], [-1.944, 7.408, 23.762]]}, "run_times": ["search of a film's placings with PET-MAD (84 atoms): 105 s on 16 vCPUs (AMD EPYC).", "r²SCAN+rVV10 relaxation of a slab, 5 runs (24 to 84 atoms): 20 to 153 s each on 16 vCPUs (AMD EPYC).", "r²SCAN+rVV10 levels of a slab (84 atoms): 57 s on 16 vCPUs (Intel Xeon)."]}